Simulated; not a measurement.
{"formula": "CdZnMnTe3", "space_group": "Imm2", "property": "effective masses", "method": {"name": "r²SCAN+rVV10 without spin–orbit coupling or phonons, as the bare bands' conductivity masses, averaged over each edge's carriers at 300 K", "program": "The DFT code and BoltzTraP2 26.3.1", "known_error": "We have no test on magnets, whose masses depend strongly on the functional."}, "notes": ["A carrier's mass is the harmonic mean over directions.", "The distance to the next band is the least at one k-point, among the states within 0.1 eV of the edge.", "Spin–orbit coupling on its heavy atoms can change the masses markedly.", "The moments are held in their order, which a real crystal may have lost at 300 K. Another order, even of nearly the same energy, can halve or double a heavy mass.", "The remaining notes are on the crystal's structure and ground state.", "Without a U, the gap in r²SCAN+rVV10 of a compound with moments on an open d shell can be several times too narrow.", "With spin–orbit coupling a gap in r²SCAN+rVV10 is usually too narrow, so it needn't be nearer the real one than the gap without.", "r²SCAN+rVV10 can choose the wrong magnetic order, or give one to a crystal that really has none."], "values": {"electron_mass_mₑ": 0.28, "electron_masses_by_direction_mₑ": {"along a": 0.24, "along b": 0.28, "along c": 0.33}, "electron_density_of_states_mass_mₑ": 0.26, "effective_density_of_conduction_states_at_300_K_per_cm3": 3.2e+18, "distance_to_the_next_conduction_band_of_its_spin_eV": 0.24, "hole_mass_mₑ": 0.89, "hole_masses_by_direction_mₑ": {"along b": 0.74, "along c": 0.88, "along a": 1.1}, "hole_density_of_states_mass_mₑ": 1.8, "effective_density_of_valence_states_at_300_K_per_cm3": 6.1e+19, "distance_to_the_next_valence_band_of_its_spin_eV": 0.0}, "structure": {"cell": {"a": 4.419, "b": 4.432, "c": 19.05}, "sites": [["Cd", "2a", 0, 0, 0], ["Zn", "2a", 0, 0, 0.333], ["Mn", "2a", 0, 0, 0.6726], ["Te", "2b", 0, 0.5, 0.2556], ["Te", "2b", 0, 0.5, 0.591], ["Te", "2b", 0, 0.5, 0.91]], "relaxed_in": "r²SCAN+rVV10", "starting_structure": "a calculated one from the Materials Project"}, "ground_state": {"method": "r²SCAN+rVV10", "program": "dft", "energy_above_hull_meV_per_atom": 18, "magnetic_order": "antiferromagnetic"}, "notes_on_the_results": {"notes": ["The magnetic cell is twice as large as the crystal's primitive cell. That folds the bands, so the next band can be the same one, brought from another wavevector."]}, "run_times": {"this_property": ["r²SCAN+rVV10 single point with band energies, 6 runs (12 atoms, 96 k-points, spin-polarised): from 53 s (bands at 46 k-points) to 2.3 min (bands at 320 k-points) on 16 vCPUs, summing to 8.2 min.", "BoltzTraP2, band interpolation and Boltzmann transport (12 atoms, 14 bands, 826 irreducible k-points): 27 s on 4 vCPUs (AMD EPYC).", "Together these used 2.2 vCPU-hours."]}}